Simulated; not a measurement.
{"series": "Loss of a proton from Ni(II) with n × imidazole, at a net charge of +2", "what_changes": "the number of ligands, n", "about": "These values are gathered from the members' own records, and the series may have further members that aren't given here. A pair of members is compared in the methods that have both. The methods disagree on it if two put it in opposite orders, each by more than any stated margin, and it's otherwise too close to tell if one is within that margin. Signs are counted likewise. A percentage is null where the mean size is within the margin. Agreement between methods doesn't show that they're right.", "quantities": [{"quantity": "pKa, with 12 outer waters", "methods_and_checks": ["Single points in def2-TZVPD and SMD water, with any CCSD(T) in a local approximation (DLPNO) and near its basis limit, on B3LYP-D4's structures and vibrations of the lowest forms that a learned potential proposed, at 25 °C. Any CCSD(T) has ωB97M-V's outer waters. All methods share their arrangements, which scatter by about 6 kJ/mol a solute, so small differences between members may be chance. Against 183 pKa values of complexes and oxoacids that were measured, or follow from measured constants, ωB97M-V's values with 12 outer waters were 1.6 powers of ten off on average (26% of their mean size), with a mean error of −0.3. The other methods' average misses were: PBE0-D3(BJ) 2.2, r²SCAN-D4 2.6, CCSD(T) 2.1 (on 81). Between like-charged cases that differ only in the ion or the ligand, the 1548 changes were off by 55% of their measured mean size, and 90% of the 1221 of a power of ten or more had the right sign. Within one oxidation state, the 563 changes were off by 80% of their measured mean size, and 85% of the 362 of a power of ten or more had the right sign. The check of ωB97M-V, whose marks were 2 powers of ten, 50% and 85%, was missed. "], "members": [{"member": "n = 1", "note": "[Ni(C₃H₄N₂)(H₂O)₅]²⁺ ⇌ [Ni(C₃H₄N₂)(OH)(H₂O)₄]⁺ + H⁺.", "ωB97M-V": 8.3, "PBE0-D3(BJ)": 5.6, "r²SCAN-D4": 4.5}, {"member": "n = 2", "note": "[Ni(C₃H₄N₂)₂(H₂O)₄]²⁺ ⇌ [Ni(C₃H₄N₂)₂(OH)(H₂O)₃]⁺ + H⁺.", "ωB97M-V": 9.4, "PBE0-D3(BJ)": 7.4, "r²SCAN-D4": 6.5}], "agreement": {"margin": 0.5, "all methods": {"on_each_member's_sign": {"agree": 2, "disagree": 0}, "on_each_pair's_order": {"agree": 1, "disagree": 0}}, "PBE0-D3(BJ) against ωB97M-V": {"on_each_member's_sign": {"agree": 2, "disagree": 0}, "on_each_pair's_order": {"agree": 1, "disagree": 0}, "mean_difference": -2.35, "mean_absolute_difference_as_percent_of_the_mean_size": 26.6, "mean_absolute_difference_in_changes_between_members_as_percent_of_their_mean_size": 63.6}, "r²SCAN-D4 against ωB97M-V": {"on_each_member's_sign": {"agree": 2, "disagree": 0}, "on_each_pair's_order": {"agree": 1, "disagree": 0}, "mean_difference": -3.35, "mean_absolute_difference_as_percent_of_the_mean_size": 37.9, "mean_absolute_difference_in_changes_between_members_as_percent_of_their_mean_size": 81.8}}}, {"quantity": "pKa, with no outer waters", "methods_and_checks": ["Single points in def2-TZVPD and SMD water, with any CCSD(T) in a local approximation (DLPNO) and near its basis limit, on B3LYP-D4's structures and vibrations of the lowest forms that a learned potential proposed, at 25 °C. Each species' form was chosen by ωB97M-V, allowing for outer waters, and so needn't be its lowest without them, or in another method. Against 184 pKa values of complexes and oxoacids that were measured, or follow from measured constants, ωB97M-V's values with no outer waters were 3.7 powers of ten off on average (61% of their mean size), with a mean error of −1.6. The other methods' average misses were: PBE0-D3(BJ) 3.7, r²SCAN-D4 3.6, LC-ωPBE-D3(BJ) 3.8, CCSD(T) 4.3 (on 98). Between like-charged cases that differ only in the ion or the ligand, the 1583 changes were off by 91% of their measured mean size, and 87% of the 1256 of a power of ten or more had the right sign. Within one oxidation state, the 564 changes were off by 118% of their measured mean size, and 85% of the 363 of a power of ten or more had the right sign. The check of ωB97M-V, whose marks were 2 powers of ten, 50% and 85%, was missed. "], "members": [{"member": "n = 1", "note": "[Ni(C₃H₄N₂)(H₂O)₅]²⁺ ⇌ [Ni(C₃H₄N₂)(OH)(H₂O)₄]⁺ + H⁺.", "ωB97M-V": 12.0, "PBE0-D3(BJ)": 14.5, "r²SCAN-D4": 12.7, "LC-ωPBE-D3(BJ)": 14.8}, {"member": "n = 2", "note": "[Ni(C₃H₄N₂)₂(H₂O)₄]²⁺ ⇌ [Ni(C₃H₄N₂)₂(OH)(H₂O)₃]⁺ + H⁺.", "ωB97M-V": 11.6, "PBE0-D3(BJ)": 13.9, "r²SCAN-D4": 12.2, "LC-ωPBE-D3(BJ)": 14.3}], "agreement": {"margin": 0.5, "all methods": {"on_each_member's_sign": {"agree": 2, "disagree": 0}, "on_each_pair's_order": {"agree": 0, "disagree": 0, "too_close_to_tell": 1}}, "PBE0-D3(BJ) against ωB97M-V": {"on_each_member's_sign": {"agree": 2, "disagree": 0}, "on_each_pair's_order": {"agree": 0, "disagree": 0, "too_close_to_tell": 1}, "mean_difference": 2.4, "mean_absolute_difference_as_percent_of_the_mean_size": 20.3, "mean_absolute_difference_in_changes_between_members_as_percent_of_their_mean_size": null}, "r²SCAN-D4 against ωB97M-V": {"on_each_member's_sign": {"agree": 2, "disagree": 0}, "on_each_pair's_order": {"agree": 0, "disagree": 0, "too_close_to_tell": 1}, "mean_difference": 0.65, "mean_absolute_difference_as_percent_of_the_mean_size": 5.5, "mean_absolute_difference_in_changes_between_members_as_percent_of_their_mean_size": null}, "LC-ωPBE-D3(BJ) against ωB97M-V": {"on_each_member's_sign": {"agree": 2, "disagree": 0}, "on_each_pair's_order": {"agree": 0, "disagree": 0, "too_close_to_tell": 1}, "mean_difference": 2.75, "mean_absolute_difference_as_percent_of_the_mean_size": 23.3, "mean_absolute_difference_in_changes_between_members_as_percent_of_their_mean_size": null}}}]}